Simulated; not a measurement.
{"formula": "Ba", "space_group": "Im-3m", "property": "sound speeds, the Debye temperature, and rough estimates of the thermal conductivity", "method": {"name": "Christoffel's equation for sound, starting from the crystal as relaxed in r²SCAN+D3", "program": "dft", "run_in": "r²SCAN+D3", "by_quantity": ["Debye temperature, longitudinal speed of sound, transverse speed of sound: r²SCAN+D3, from the elastic constants"], "in_general": "The elastic constants, from strained cells in the ground state's own method, give the speeds and the Debye temperature. Cahill's model gives the conductivity of a glass, and Slack's formula a rough one for the crystal, with no scattering calculated and the anharmonicity guessed from Poisson's ratio. In our test on 51 measured crystals, with r²SCAN's elastic constants, Slack's was typically off by a factor of 2.6, either way. The ground state's own program gives the stresses. Our own scripts fit the elastic constants to them, and apply the published formulas."}, "values": {"longitudinal_sound_speed_of_a_polycrystal_in_km/s": 2.17, "shear_sound_speed_of_a_polycrystal_in_km/s": 1.31, "Debye_mean_of_the_sound_speeds_in_km/s": 1.42, "highest_sound_speed_in_any_direction_in_km/s": 2.42, "lowest_sound_speed_in_any_direction_in_km/s": 0.97, "acoustic_impedance_of_a_polycrystal_in_MRayl": 7.8, "Debye_temperature_from_the_elastic_constants_in_K": 106, "least_lattice_thermal_conductivity_at_300_K_by_Cahill's_model_in_W/(m_K)": 0.17, "lattice_thermal_conductivity_at_300_K_by_Slack's_formula_in_W/(m_K)": null}, "structure": {"cell": {"a": 5.019}, "sites": [["Ba", "2a", 0, 0, 0]], "relaxed_in": "r²SCAN+D3", "starting_structure": "a measured one from the Crystallography Open Database"}, "notes_on_the_results": {"notes": ["Sound, from the elastic constants by the DFT code's r²SCAN+D3: in a polycrystal 2.17 km/s lengthwise and 1.31 in shear, from a bulk modulus of 8.7 GPa, a shear modulus of 6.2 GPa and a density of 3.61 g/cm³. Its acoustic impedance is 7.8 MRayl.", "The three waves' speeds in km/s are 1.91, 1.60 and 1.60 along a. Over all directions they range from 0.97 to 2.42.", "Debye temperature: 106 K, from a mean speed of 1.42 km/s, which is over the single crystal's directions and weights the slowest waves most.", "Cahill's model gives 0.17 W/(m K) at 300 K for the conductivity that its lattice would have as a glass, which is roughly the least that it could have.", "In r²SCAN+D3 it is a metal, whose electrons carry and scatter heat, so Slack's estimate is left out."]}, "run_times": {"this_calculation": ["r²SCAN+D3 relaxation in a fixed cell for the elastic constants, 2 runs (1 atom, 19×19×19 k-mesh, 1 step): 8 to 9 s each on 16 vCPUs."]}}